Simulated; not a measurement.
{"formula": "SnNb2O6", "space_group": "R3m", "property": "dielectric response", "method": {"name": "r²SCAN perturbation theory, at 0 K", "program": "dft", "known_error": "In our tests against measurements, in r²SCAN, electronic permittivities over 5, in transition metals' compounds, were typically 16% too high (12 crystals), and static ones over 40 were from 6 to 130% too high, the largest worst (8, mostly measured at room temperature)."}, "notes": ["The indices and the reflectance, at normal incidence, hold well below the gap and above the vibrations, and the polarisability is by Clausius and Mossotti's relation. A single permittivity is a mean over directions, and the single index and the reflectance follow from the mean electronic permittivity. The principal indices are listed lowest first, and the birefringence is their spread.", "Tensors have x along a and y in the plane of a and b, and a Born tensor is that of the atom at its site's listed position, with a row for each direction of the field. An element's sites are numbered in the structure's order.", "The listed frequencies are harmonic, at Γ and transverse, with each degenerate set given once. Stability away from Γ wasn't calculated.", "The static permittivity is for a cell that keeps its shape, so it leaves out any part from a piezoelectric strain.", "The values leave out spin–orbit coupling.", "The remaining notes are on the crystal's structure and ground state.", "The gap in r²SCAN is typically 20 to 30% too narrow, by our tests."], "caution": "The crystal's structure or ground state is in some doubt; see the notes after the results.", "values": {"static_permittivity": 68.7, "electronic_permittivity": 5.49, "ionic_permittivity": 63.2, "refractive_index": 2.34, "principal_refractive_indices": [2.331, 2.348, 2.348], "birefringence": 0.017, "reflectance_below_the_gap": 0.161, "electronic_polarisability_Å3_per_formula_unit": 17.9, "static_permittivity_tensor": [[92.4, 0, 0], [0, 92.4, 0], [0, 0, 21.3]], "electronic_permittivity_tensor": [[5.51, 0, 0], [0, 5.51, 0], [0, 0, 5.43]], "born_charges_e": [{"site": "Sn1", "mean": 2.8, "tensor": [[2.66, 0, 0], [0, 2.66, 0], [0, 0, 3.09]]}, {"site": "Sn2", "mean": 3.41, "tensor": [[3.4, 0, 0], [0, 3.4, 0], [0, 0, 3.43]]}, {"site": "Sn3", "mean": 2.99, "tensor": [[3.19, 0, 0], [0, 3.19, 0], [0, 0, 2.57]]}, {"site": "Nb", "mean": 7.37, "tensor": [[7.04, 0.56, -0.28], [0.17, 7.8, 0.74], [-0.01, -0.97, 7.26]]}, {"site": "O1", "mean": -2.93, "tensor": [[-3.7, 0.6, -0.26], [0.6, -3.01, 0.15], [0.06, -0.03, -2.09]]}, {"site": "O2", "mean": -3.21, "tensor": [[-2.76, -2.53, 0], [-2.53, -5.68, 0], [-0.13, 0.08, -1.21]]}, {"site": "O3", "mean": -3.02, "tensor": [[-2.62, -2.13, -0.16], [-2.13, -5.08, 0.09], [-0.27, 0.16, -1.36]]}, {"site": "O4", "mean": -3.0, "tensor": [[-3.65, 0.04, -1.2], [0.04, -3.61, 0.69], [-0.58, 0.33, -1.73]]}, {"site": "O5", "mean": -2.82, "tensor": [[-1.32, -0.25, 0.18], [-0.19, -1.55, 0.4], [-0.17, 0.46, -5.58]]}], "infrared_active_frequencies_cm-1": [33, 89, 92, 104, 115, 117, 162, 164, 169, 174, 194, 200, 204, 213, 230, 245, 247, 256, 267, 282, 297, 313, 317, 329, 355, 365, 374, 392, 399, 419, 427, 461, 479, 481, 498, 509, 589, 648, 651, 691, 883, 935], "permittivity_that_each_adds": [33.2, 1.35, 0.69, 6.06, 1.92, 0.0, 0.03, 0.56, 0.03, 1.95, 1.19, 0.81, 0.07, 0.08, 1.4, 2.62, 0.02, 0.04, 3.41, 1.33, 0.02, 1.3, 0.6, 0.21, 0.01, 0.44, 0.21, 0.16, 0.34, 0.12, 0.06, 0.08, 0.0, 0.75, 0.12, 0.09, 0.21, 0.92, 0.67, 0.06, 0.08, 0.0], "other_optical_frequencies_cm-1": [77, 89, 128, 257, 278, 375, 438, 574, 609, 867], "highest_polar_longitudinal_frequency_cm-1": 936}, "structure": {"cell": {"a": 10.583, "c": 11.589}, "sites": [["Sn", "3a", 0, 0, 0], ["Sn", "3a", 0, 0, 0.2716], ["Sn", "3a", 0, 0, 0.6116], ["Nb", "18c", 0.0169, 0.3383, 0.1366], ["O", "9b", 0.0892, 0.9108, 0.1287], ["O", "9b", 0.1554, 0.8446, 0.789], ["O", "9b", 0.1799, 0.8201, 0.5136], ["O", "9b", 0.2339, 0.7661, 0.1764], ["O", "18c", 0.0499, 0.381, 0.9837]], "relaxed_in": "r²SCAN", "starting_structure": "a guess, made by putting other elements into another crystal's structure, and relaxing or resizing it with learned potentials"}, "ground_state": {"method": "r²SCAN", "program": "dft", "energy_above_hull_meV_per_atom": 30, "magnetic_order": "none"}, "notes_on_the_results": {"notes": ["Of the 63.2 that the ions add to the mean permittivity, 33.2 comes from the vibration at 33 cm⁻¹ (kinetic energy 92% Sn) and 6.06 from that at 104 cm⁻¹ (47% Sn, 36% O and 18% Nb). The polar vibrations' mean frequency, weighted by what each adds and taken over inverse squares, is 45 cm⁻¹.", "The lowest optical vibration's kinetic energy is 92% Sn, and the highest one's 95% O.", "The remaining notes are on the crystal's structure and ground state.", "The crystal lies 30 meV per atom above another structure of this formula, a measured one (COD 9004194) in space group C2/c."]}, "run_times": {"this_property": ["r²SCAN DFPT Γ-point phonons, permittivity and Born charges with their ground state (27 atoms, 54 k-points, further k-points of its own for the field's response): 1.7 min on 16 vCPUs (AMD EPYC)."]}}